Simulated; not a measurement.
{"formula": "SrMg3Rh2", "space_group": "P6/mmm", "property": "plasma frequency and Fermi velocity", "method": {"name": "r²SCAN", "program": "The DFT code and BoltzTraP2 26.3.1", "known_error": "In our tests on 28 metals, its plasma frequencies missed the measured ones by 13% in the median and were mostly too high, most of all in the magnets Fe and FeSn, at 1.7 and 2.6 times the measured."}, "notes": ["BoltzTraP2 interpolated the bands from 2170 irreducible k-points. The sums over the Fermi surface are at 300 K, without spin–orbit coupling. The plasma frequency is Drude's, unscreened. All electrons are taken to have one mean free path λ, which isn't calculated. Correlations that make electrons heavier are left out."], "structure": {"cell": {"a": 10.063, "c": 4.274}, "sites": [["Sr", "1a", 0, 0, 0], ["Sr", "2d", "1/3", "2/3", 0.5], ["Mg", "3f", 0.5, 0, 0], ["Mg", "6k", 0.2897, 0, 0.5], ["Rh", "6l", 0.1813, 0.3626, 0]], "relaxed_in": "r²SCAN", "starting_structure": "a calculated one from the Alexandria database"}, "values": {"plasma_frequency_eV": 3.76, "rms_fermi_velocity_1e5_m_per_s": 5.33, "resistivity_times_mean_free_path_1e-16_ohm_m2": 19.7, "lowest_plasma_frequency_eV": 2.8, "highest_plasma_frequency_eV": 5.18, "resistivity_times_mean_free_path_along_best_axis_1e-16_ohm_m2": 11.6, "resistivity_times_mean_free_path_along_worst_axis_1e-16_ohm_m2": 30.4}, "ground_state": {"method": "r²SCAN", "program": "dft", "energy_above_hull_meV_per_atom": 31, "magnetic_order": "none"}, "notes_on_the_results": {"notes": ["The plasma frequency is 2.80 eV in the ab plane and 5.18 along c, with a root mean square of 3.76. On their own k-mesh, these sums have 0.40 states per eV and atom at the Fermi level.", "The resistivity times λ is 30.4 × 10⁻¹⁶ Ω m² in the ab plane and 11.6 along c, with a harmonic mean of 19.7."]}, "run_times": {"this_property": ["r²SCAN single point with band energies, 13 runs (18 atoms, 144 k-points): from 13 s (bands at 30 k-points) to 57 s (bands at 814 k-points) on 16 vCPUs (AMD EPYC), summing to 7.6 min.", "BoltzTraP2, band interpolation and Boltzmann transport, 6 runs (18 atoms, 8 bands): from 3 s (144 irreducible k-points) to 53 s (2,170 irreducible k-points) on 4 vCPUs (AMD EPYC), summing to 80 s.", "Together these used 2.1 vCPU-hours."]}}